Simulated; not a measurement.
{"formula": "VMo2Te6", "space_group": "C2/m", "property": "relaxed structure and formation energy", "method": {"name": "r²SCAN+rVV10", "program": "dft", "known_error": "On layered crystals in our tests, it missed measured formation enthalpies by 0.08 eV per atom and volumes by 1.9% on average. Its competing phases and elements may have used any of our builds. Put on one zero, their energies agreed within 0.13 meV per atom in nine of ten, but about one magnetic run in fifty ended in another state."}, "notes": ["A learned potential took the relaxation's first steps, and DFT finished it. No distortion of lower symmetry was looked for, except any that an order of spins or orbitals brings, so the crystal may be unstable against one.", "The values with spin–orbit coupling rest on a further run, with no atom moved and the spins started along c. All the others leave it out.", "The hull is built from a list of measured and predicted phases of these elements, in the same method. Most of those were relaxed by a learned potential and then loosely by DFT, which in a few left the potential's cell as it was.", "In our tests the cohesive energies of 22 transition metals missed by 0.4 eV per atom on average, and a compound carries its elements' errors in proportion.", "The states at the Fermi level are averaged over about 0.1 eV.", "A label such as Te1 counts that element's sites, in the structure's order.", "The formation energy is relative to bcc V, bcc Mo and trigonal Te.", "Our list of phases has no other structure of this formula, so none was compared.", "r²SCAN+rVV10 can give a metal moments that are too large, or that the real one lacks, and can choose the wrong order."], "values": {"formation_energy_eV_per_atom": -0.306, "energy_above_hull_meV_per_atom": 81, "cohesive_energy_eV_per_atom": 3.86, "band_gap_eV": 0.0, "states_at_fermi_level_per_eV_per_atom": 0.37, "unenhanced_sommerfeld_coefficient_mJ_per_K2_per_mol_of_atoms": 0.86, "density_g_per_cm3": 7.1, "volume_Å3_per_atom": 26.21, "magnetic_order": "antiferromagnetic", "kind_of_order_is_decided_in_this_method": true, "net_moment_μB_per_formula_unit": 0.0, "formation_energy_with_spin_orbit_eV_per_atom": -0.303, "band_gap_with_spin_orbit_eV": 0.0, "states_at_fermi_level_with_spin_orbit_per_eV_per_atom": 0.37, "dimensions_of_bonding": 2, "is_polar": false, "nearest_neighbours_Å": {"Mo–Te": 2.68, "V–Te": 2.71}, "neighbours": {"V": "6 Te (4 at 2.71 and 2 at 2.78 Å) [VTe₆ octahedron, angles 79 to 101°]", "Mo": "6 Te at 2.68 to 2.88 Å and 2 Mo at 2.91 Å [MoTe₆ octahedron, angles 75 to 115°]", "Te1": "3 Mo (2 at 2.68 and 1 at 2.70 Å)", "Te2": "1 V at 2.78 Å and 2 Mo at 2.81 Å", "Te3": "2 V at 2.71 Å and 1 Mo at 2.88 Å"}, "shortest_distances_of_other_pairs_Å": {"V–V": 3.44}, "lowest_mixture_of_other_formulas": [{"formula": "MoTe2", "space_group": "P6_3/mmc", "share_of_atoms": 0.667, "formation_energy_eV_per_atom": -0.306, "structure_is_from": "the Materials Project"}, {"formula": "VTe2", "space_group": "Pa-3", "share_of_atoms": 0.333, "formation_energy_eV_per_atom": -0.547, "structure_is_by_analogy": true}], "energy_above_that_mixture_meV_per_atom": 81}, "structure": {"cell": {"a": 17.554, "b": 3.441, "c": 8.172, "beta": 107.07}, "sites": [["V", "2a", 0, 0, 0], ["Mo", "4i", 0.3105, 0, 0.6098], ["Te", "4i", 0.1571, 0, 0.6128], ["Te", "4i", 0.1654, 0, 0.1074], ["Te", "4i", 0.482, 0, 0.7356]], "relaxed_in": "r²SCAN+rVV10", "before_relaxation": {"source": "a calculated one from the Alexandria database", "space_group": "C2/m", "cell": {"a": 18.18, "b": 3.429, "c": 8.601, "beta": 111.32}, "sites": [["V", "2a", 0, 0, 0], ["Mo", "4i", 0.3116, 0, 0.6118], ["Te", "4i", 0.1607, 0, 0.6036], ["Te", "4i", 0.1632, 0, 0.1121], ["Te", "4i", 0.4838, 0, 0.7454]]}}, "notes_on_the_results": {"notes": ["Through its 6 Te, V shares edges with 2 V and 4 Mo. Through its 6 Te, Mo shares edges with 2 V and 4 Mo.", "The strongest bonds, judged by their lengths, form layers, and the shortest contact between those is Te–Te at 3.90 Å."]}, "run_times": {"relaxation_and_ground_state": ["The learned potential PET-OMat, first guess at the structure, which DFT may not use (9 atoms): 7 s on 4 vCPUs (Intel Xeon).", "r²SCAN+rVV10 single point (9 atoms, 40 k-points, spin-polarised): 19 s on 4 vCPUs (AMD EPYC).", "r²SCAN+rVV10 single point, 18 runs (light settings): from 6 s (9 atoms, 192 k-points) to 2.1 min (36 atoms, 60 k-points, spin-polarised) on 16 vCPUs (AMD EPYC), summing to 12 min.", "r²SCAN+rVV10 relaxation, 7 runs (spin-polarised): from 18 s (9 atoms, 192 k-points, 2 steps) to 73 s (18 atoms, 200 k-points, 6 steps) on 16 vCPUs (AMD EPYC), summing to 5.5 min.", "r²SCAN+rVV10 single point with band energies (18 atoms, 200 k-points, bands at 148 k-points, spin-polarised): 1.7 min on 16 vCPUs (AMD EPYC).", "r²SCAN+rVV10 single point with density of states (18 atoms, 56 k-points, 448-point k-mesh for the density of states, spin-polarised): 60 s on 16 vCPUs (AMD EPYC).", "r²SCAN+rVV10+SOC single point with density of states (18 atoms, 56 k-points, 448-point k-mesh for the density of states): 2.6 min on 16 vCPUs (AMD EPYC).", "Together these used 6.0 vCPU-hours."]}}